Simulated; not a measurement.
{"step": "CH* + O* → OH* + C*", "face": "Ir(111)", "about": "Part of a network of reactions for the thermal atomic layer deposition of Ir on itself. The slab was cut from the crystal at rev-vdW-DF2's lattice (a = 3.859 Å), and is 11.1 Å thick, with its lowest 67% of atoms held. In rev-vdW-DF2's tests of this slab with Cl, CO and an adatom, a finer k-mesh than the energies' moved an energy of adsorption by up to 0.02 eV (1.0%), a wider cell (where the site was the same) by 0.05 eV (2.3%), and more held layers by 0.06 eV (2.9%), where the percentages are of those energies' mean size.", "method": "Plane-wave PAW DFT in our DFT code. rev-vdW-DF2 made the structures and vibrations, from starts that learned potentials proposed, and r²SCAN+rVV10, optB88-vdW and RPBE are single points on those structures. optB88-vdW is close kin to rev-vdW-DF2, so their agreement shows little, and RPBE has no dispersion, so it binds large fragments too weakly. A star marks what is adsorbed. Each fragment is alone in its cell on a clean face, where a film that grows is crowded and rough. Energies are electronic, with no zero-point energy unless they say so. The slab is Ir96, with its lowest 64 atoms held, in a cell of 1.03 nm² by 27.5 Å, with a dipole correction. Its k-mesh is 2×2 shifted for structures and 3×3 shifted for energies, which are extrapolated from a Gaussian smearing of 0.2 eV. Each energy had a search for lower electronic states. rev-vdW-DF2's also tested for a magnet, and the other methods have spin only where it found one. Wavenumbers are with the slab held still, so by the reduced mass the stretch of a bond to one of its atoms is too low, by up to about half where that atom is much the lighter. Reactants and products are each at their lowest found, and apart, from runs that aren't among those timed here. Atoms count as bonded within 1.22 times the sum of their covalent radii plus 0.1 Å, and hollows of different stacking aren't told apart.", "search": "The learned potential PET-MAD began 18 scans and 40 guesses with the bonds half made, and refined the lowest, which it also tried at 24 other places. DFT tried 3 of the lowest paths, and a lower one may exist. Moves between sites and conformers are taken to be faster than the step. One calculator jumped between all these structures, which is the likely cause of any warning on its trajectory's energy.", "known_errors": ["Against 15 barriers of small molecules on Ru, Rh, Ir and NiAl, derived from measurements (three are those of functionals that match molecular beams, one of them RPBE), the mean absolute error was 0.41 eV (46% of the mean size) in rev-vdW-DF2, 0.50 (55%) in r²SCAN+rVV10, 0.35 (39%) in optB88-vdW and 0.16 (18%) in RPBE. On average rev-vdW-DF2 put the 7 from the gas 0.56 eV (77%) too low, the 5 splittings on the surface 0.29 eV (31%) too low and the 3 recombinations 0.28 eV (22%) too high. In rev-vdW-DF2, 29 differences between them of over 0.2 eV (0.87 on average) were 58% off, and 86% had the right sign. So rev-vdW-DF2 missed our pass mark (0.2 eV and 25%, with differences under 50% off and 85% right in sign). RPBE met it. Trends between faces are barely tested. No measured case had a halogen, a precursor or a large ligand, or was on Mo or a silicide.", "A random 162 steps were searched again on PET-MAD alone, about three times as hard and from another seed. In rev-vdW-DF2 its top was over 0.1 eV lower (about 14% of a typical barrier) in 24, and that much higher in 11. Only 10 of the lower ones were converged saddles that lead to the products, and those were at most 0.5 eV lower.", "As a test of the program alone, VASP made r²SCAN+rVV10 single points on the same structures for 1099 steps of smaller fragments without spin. Its barriers differed from our DFT code's by a mean 0.004 eV (0.6% of their mean size), and by at most 0.03."], "outcome": "The top is a saddle that was converged on DFT's forces, with a negative curvature along its mode. DFT relaxations from its two sides gave the structures before and after it. Those could stop at 0.05 eV/Å, so either may be a shelf and no true minimum.", "top_above_the_reactants_eV": {"rev-vdW-DF2": 1.93, "r²SCAN+rVV10": 2.02, "optB88-vdW": 1.97, "RPBE": 1.95, "range": "0.09 eV, 5% of their mean size (0.09 eV without RPBE)"}, "reaction_energy_eV": {"rev-vdW-DF2": 0.73, "r²SCAN+rVV10": 0.66, "optB88-vdW": 0.75, "RPBE": 0.74, "range": "0.09 eV, 12% of their mean size (0.09 eV without RPBE)", "signs": "agree"}, "rates": {"about": "By transition-state theory, at kT/h over the highest in free energy of the top and the two sides, with no tunnelling, diffusion or count of equivalent paths. Where two fragments meet, a constant is per site, and is to be multiplied by both coverages. The adsorbate's atoms vibrate harmonically on a rigid slab, with imaginary modes and those under 50 cm⁻¹ raised to that, which understates the entropy of what is loosely bound.", "°C": [200, 300, 400], "forward": {"rev-vdW-DF2_zero_point_change_to_the_top_eV": -0.13, "rev-vdW-DF2_prefactor_over_the_top_at_300_°C_per_s": "1.2e+13", "log10_rate_constant_per_s": {"rev-vdW-DF2": [-6.2, -2.8, -0.4], "r²SCAN+rVV10": [-7.1, -3.6, -1.0], "optB88-vdW": [-6.7, -3.2, -0.7], "RPBE": [-6.4, -2.9, -0.5], "range": [0.9, 0.8, 0.6], "range_without_RPBE": [0.9, 0.8, 0.6]}}, "backward": {"rev-vdW-DF2_zero_point_change_to_the_top_eV": -0.14, "rev-vdW-DF2_prefactor_over_the_top_at_300_°C_per_s": "5.6e+12", "log10_rate_constant_per_s": {"rev-vdW-DF2": [1.5, 3.5, 4.9], "r²SCAN+rVV10": [-0.2, 2.1, 3.7], "optB88-vdW": [1.2, 3.3, 4.7], "RPBE": [1.4, 3.4, 4.8], "range": [1.7, 1.4, 1.2], "range_without_RPBE": [1.7, 1.4, 1.2]}}}, "in_rev-vdW-DF2": {"apart": {"CH*": "C to 3 Ir", "O*": "O to 3 Ir", "C*": "C to 3 Ir", "OH*": "O to 2 Ir"}, "along_the_path": {"before": {"eV_against_the_top_on_the_structures_mesh": -1.63, "parting_C1–H2_Å": 1.1, "forming_H2–O3_Å": 3.08, "bonded": "C to 3 Ir; O to 3 Ir"}, "top": {"eV_against_the_top_on_the_structures_mesh": 0.0, "parting_C1–H2_Å": 1.33, "forming_H2–O3_Å": 1.33, "bonded": "C to 3 Ir; O to 2 Ir"}, "after": {"eV_against_the_top_on_the_structures_mesh": -1.06, "parting_C1–H2_Å": 3.06, "forming_H2–O3_Å": 0.98, "bonded": "C to 3 Ir; O to 1 Ir"}}, "at_the_top": {"bonds_to_the_slab_Å": {"C1–Ir(s)": [1.96, 1.97, 2.08], "O3–Ir(s)": [2.02, 2.15]}, "own_bonds_Å": {"C1–H2": 1.33}, "bader_charge_e": -0.96, "bader_charges_e": {"C1": -0.56, "H2": 0.39, "O3": -0.79}, "work_function_eV": {"clean": 5.75, "with_it": 5.78}, "d_band_centre_of_the_bonded_atoms_when_clean_eV": -2.13, "largest_move_of_a_slab_atom_Å": 0.14, "wavenumbers_cm-1": "1604i 250 296 440 484 532 639 992 1510", "structure_Å": "C1 0.00 0.00 1.18; H2 -0.78 0.74 1.97; O3 -1.41 1.88 1.67; Ir(s) -1.38 -0.80 0.02; Ir(s) 0.05 1.76 0.09; Ir(s) 1.47 -0.73 0.10; Ir(s) -2.70 1.67 0.12"}}, "run_times": ["a search for a fragment's poses with the learned potential PET-MAD (98 atoms): 98 s on 16 vCPUs (AMD EPYC).", "a search for a step's saddles with the learned potential PET-MAD (99 atoms): 1,411 s on 16 vCPUs (AMD EPYC).", "rev-vdW-DF2 search for a saddle and its ends in our DFT code, with the learned potential PET-MAD choosing the steps (99 atoms): 939 s on 16 vCPUs (AMD EPYC).", "rev-vdW-DF2 relaxation of a slab in our DFT code (96 atoms): 58 s on 16 vCPUs (AMD EPYC).", "rev-vdW-DF2 single point on a slab in our DFT code, with a search for lower electronic states, 3 runs (96 to 99 atoms): 30 to 457 s each on 16 vCPUs (AMD EPYC).", "r²SCAN+rVV10 single point on a slab in our DFT code, with a search for lower electronic states, 2 runs (96 to 99 atoms): 206 to 224 s each on 16 vCPUs (AMD EPYC).", "optB88-vdW single point on a slab in our DFT code, with a search for lower electronic states, 2 runs (96 to 99 atoms): 52 to 60 s each on 16 vCPUs (AMD EPYC).", "RPBE single point on a slab in our DFT code, with a search for lower electronic states, 2 runs (96 to 99 atoms): 39 to 57 s each on 16 vCPUs (AMD EPYC).", "rev-vdW-DF2 force constants of an adsorbate by finite differences in our DFT code (99 atoms): 349 s on 16 vCPUs (AMD EPYC)."]}